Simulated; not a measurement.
{"step": "CH3C(O)CHC(CH2)O* → CH2C(O)CHC(CH2)O* + H*", "face": "PtSi(011)", "about": "Part of a network of reactions for the thermal atomic layer deposition of PtSi on itself. The slab was cut from the crystal at rev-vdW-DF2's lattice (a = 5.657, b = 3.626, c = 5.967 Å), and is 8.2 Å thick, with its lowest 50% of atoms held and Si outermost. In rev-vdW-DF2 it had the lowest surface energy of 37 endings of 9 low-index faces that aren't polar, each in its smallest cell, at chemical potentials midway between those of the film's equilibria with its two neighbouring solids. In rev-vdW-DF2's tests of this slab with Cl, CO and an adatom, a finer k-mesh than the energies' moved an energy of adsorption by up to 0.02 eV (1.4%), and more held layers by 0.11 eV (9.7%), where the percentages are of those energies' mean size.", "method": "Plane-wave PAW DFT in our DFT code. rev-vdW-DF2 made the structures and vibrations, from starts that learned potentials proposed, and r²SCAN+rVV10, optB88-vdW and RPBE are single points on those structures. optB88-vdW is close kin to rev-vdW-DF2, so their agreement shows little, and RPBE has no dispersion, so it binds large fragments too weakly. A star marks what is adsorbed. Each fragment is alone in its cell on a clean face, where a film that grows is crowded and rough. Energies are electronic, with no zero-point energy unless they say so. The slab is Pt48Si48, with its lowest 48 atoms held, in a cell of 1.58 nm² by 25 Å, with a dipole correction. Its k-mesh is 2×2 shifted for structures and 2×2 shifted for energies, which are extrapolated from a Gaussian smearing of 0.2 eV. Each energy had a search for lower electronic states. rev-vdW-DF2's also tested for a magnet, and the other methods have spin only where it found one. Wavenumbers are with the slab held still, so by the reduced mass the stretch of a bond to one of its atoms is too low, by up to about half where that atom is much the lighter. Reactants and products are each at their lowest found, and apart, from runs that aren't among those timed here. Atoms count as bonded within 1.22 times the sum of their covalent radii plus 0.1 Å, and hollows of different stacking aren't told apart.", "search": "The learned potential PET-MAD began 18 scans and 40 guesses with the bonds half made, and refined the lowest, which it also tried at 24 other places. Another learned potential climbed from 32 copies of the lowest tops. DFT tried 3 of the lowest paths, and a lower one may exist. Moves between sites and conformers are taken to be faster than the step. One calculator jumped between all these structures, which is the likely cause of any warning on its trajectory's energy.", "known_errors": ["Against 15 barriers of small molecules on Ru, Rh, Ir and NiAl, derived from measurements (three are those of functionals that match molecular beams, one of them RPBE), the mean absolute error was 0.41 eV (46% of the mean size) in rev-vdW-DF2, 0.50 (55%) in r²SCAN+rVV10, 0.35 (39%) in optB88-vdW and 0.16 (18%) in RPBE. On average rev-vdW-DF2 put the 7 from the gas 0.56 eV (77%) too low, the 5 splittings on the surface 0.29 eV (31%) too low and the 3 recombinations 0.28 eV (22%) too high. In rev-vdW-DF2, 29 differences between them of over 0.2 eV (0.87 on average) were 58% off, and 86% had the right sign. So rev-vdW-DF2 missed our pass mark (0.2 eV and 25%, with differences under 50% off and 85% right in sign). RPBE met it. Trends between faces are barely tested. No measured case had a halogen, a precursor or a large ligand, or was on Mo or a silicide.", "A random 162 steps were searched again on PET-MAD alone, about three times as hard and from another seed. In rev-vdW-DF2 its top was over 0.1 eV lower (about 14% of a typical barrier) in 24, and that much higher in 11. Only 10 of the lower ones were converged saddles that lead to the products, and those were at most 0.5 eV lower.", "As a test of the program alone, VASP made r²SCAN+rVV10 single points on the same structures for 1099 steps of smaller fragments without spin. Its barriers differed from our DFT code's by a mean 0.004 eV (0.6% of their mean size), and by at most 0.03."], "outcome": "The top is a saddle that was converged on DFT's forces, with a negative curvature along its mode. DFT relaxations from its two sides gave the structures before and after it. Those could stop at 0.05 eV/Å, so either may be a shelf and no true minimum.", "top_above_the_reactants_eV": {"rev-vdW-DF2": 0.65, "r²SCAN+rVV10": 0.66, "optB88-vdW": 0.67, "RPBE": 0.8, "range": "0.15 eV, 22% of their mean size (0.02 eV without RPBE)"}, "reaction_energy_eV": {"rev-vdW-DF2": -0.31, "r²SCAN+rVV10": -0.47, "optB88-vdW": -0.3, "RPBE": -0.14, "range": "0.33 eV, 108% of their mean size (0.17 eV without RPBE)", "signs": "agree"}, "rates": {"about": "By transition-state theory, at kT/h over the highest in free energy of the top and the two sides, with no tunnelling, diffusion or count of equivalent paths. Where two fragments meet, a constant is per site, and is to be multiplied by both coverages. The adsorbate's atoms vibrate harmonically on a rigid slab, with imaginary modes and those under 50 cm⁻¹ raised to that, which understates the entropy of what is loosely bound.", "°C": [200, 300, 400], "forward": {"rev-vdW-DF2_zero_point_change_to_the_top_eV": -0.11, "rev-vdW-DF2_prefactor_over_the_top_at_300_°C_per_s": "1.1e+12", "log10_rate_constant_per_s": {"rev-vdW-DF2": [6.3, 7.3, 8.1], "r²SCAN+rVV10": [6.2, 7.3, 8.0], "optB88-vdW": [6.1, 7.2, 7.9], "RPBE": [4.7, 6.0, 6.9], "range": [1.6, 1.3, 1.2], "range_without_RPBE": [0.2, 0.1, 0.2]}}, "backward": {"rev-vdW-DF2_zero_point_change_to_the_top_eV": -0.05, "rev-vdW-DF2_prefactor_over_the_top_at_300_°C_per_s": "5.0e+12", "log10_rate_constant_per_s": {"rev-vdW-DF2": [3.0, 4.7, 5.9], "r²SCAN+rVV10": [1.2, 3.3, 4.7], "optB88-vdW": [2.9, 4.6, 5.9], "RPBE": [3.2, 4.9, 6.1], "range": [2.0, 1.6, 1.4], "range_without_RPBE": [1.8, 1.4, 1.2]}}}, "in_rev-vdW-DF2": {"apart": {"CH3C(O)CHC(CH2)O*": "C to 1 Si; O to 1 Si (×2)", "CH2C(O)CHC(CH2)O*": "C to 1 Pt; O to 1 Si (×2); C to 1 Si", "H*": "H to 1 Si"}, "along_the_path": {"before": {"eV_against_the_top_on_the_structures_mesh": -0.67, "parting_C9–H11_Å": 1.11, "bonded": "C to 1 Si; O to 1 Si (×2)"}, "top": {"eV_against_the_top_on_the_structures_mesh": 0.0, "parting_C9–H11_Å": 1.91, "bonded": "C to 1 Si; O to 1 Si (×2); H to 1 Pt"}, "after": {"eV_against_the_top_on_the_structures_mesh": 0.0, "parting_C9–H11_Å": 2.15, "bonded": "C to 1 Si; O to 1 Si (×2); H to 1 Pt"}}, "at_the_top": {"bonds_to_the_slab_Å": {"C1–Si(s)": [1.96], "O5–Si(s)": [1.71], "H11–Pt(s)": [1.65], "O13–Si(s)": [1.69]}, "own_bonds_Å": {"C1–C4": 1.5, "C4–O5": 1.39, "C4–C6": 1.38, "C6–C8": 1.45, "C8–C9": 1.36, "C8–O13": 1.39}, "bader_charge_e": -2.0, "bader_charges_e": {"C1": -0.57, "C4": 0.48, "O5": -1.32, "C6": -0.02, "C8": 0.51, "C9": -0.05, "O13": -1.34}, "work_function_eV": {"clean": 5.07, "with_it": 4.75}, "d_band_centre_of_the_bonded_atoms_when_clean_eV": -3.27, "largest_move_of_a_slab_atom_Å": 0.16, "wavenumbers_cm-1": "65i 127 139 161 220 264 329 378 425 458 498 516 543 578 633 645 659 714 747 797 816 848 933 966 1013 1057 1100 1184 1304 1350 1397 1458 1516 1651 2997 3063 3069 3084 3178", "structure_Å": "C1 0.00 0.00 1.82; H2 -0.27 -0.85 2.46; H3 -0.50 0.90 2.19; C4 1.48 0.24 1.72; O5 1.82 1.58 1.54; C6 2.51 -0.67 1.73; H7 3.51 -0.24 1.60; C8 2.51 -2.11 1.89; C9 1.48 -2.91 2.30; H10 1.63 -3.99 2.35; H11 0.66 -2.82 0.57; H12 0.59 -2.51 2.77; O13 3.67 -2.75 1.50; Si(s) -0.55 -0.32 -0.03; Si(s) 1.83 2.17 -0.06; Pt(s) 0.20 -2.52 -0.98; Si(s) 4.16 -3.22 -0.05"}}, "run_times": ["a search for a fragment's poses with the learned potential PET-MAD (109 atoms): 709 s on 16 vCPUs (AMD EPYC).", "a search for a step's saddles with the learned potential PET-MAD (109 atoms): 1,216 s on 16 vCPUs (Intel Xeon).", "rev-vdW-DF2 search for a saddle and its ends in our DFT code, with the learned potential PET-MAD choosing the steps, 2 runs (109 atoms): 231 to 1,070 s each on 16 vCPUs (AMD EPYC).", "rev-vdW-DF2 relaxation of a slab in our DFT code (96 atoms): 43 s on 16 vCPUs (AMD EPYC).", "rev-vdW-DF2 single point on a slab in our DFT code, with a search for lower electronic states, 3 runs (96 to 109 atoms): 25 to 637 s each on 16 vCPUs (AMD EPYC, Intel Xeon).", "r²SCAN+rVV10 single point on a slab in our DFT code, with a search for lower electronic states, 2 runs (96 to 109 atoms): 137 to 751 s each on 16 vCPUs (AMD EPYC, Intel Xeon).", "optB88-vdW single point on a slab in our DFT code, with a search for lower electronic states, 2 runs (96 to 109 atoms): 42 to 146 s each on 16 vCPUs (AMD EPYC, Intel Xeon).", "RPBE single point on a slab in our DFT code, with a search for lower electronic states, 2 runs (96 to 109 atoms): 25 to 28 s each on 16 vCPUs (AMD EPYC).", "searches for saddles and their ends with a learned potential, and not DFT (109 atoms): 22 s on one shared H100.", "rev-vdW-DF2 force constants of an adsorbate by finite differences in our DFT code, 3 runs (109 atoms): 486 to 869 s each on 16 vCPUs (AMD EPYC)."]}